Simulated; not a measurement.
{"formula": "Zr4MoAl3", "space_group": "P4/mmm", "property": "relaxed structure and formation energy", "method": {"name": "r²SCAN", "program": "dft", "known_error": "On alloys and other crystals with few anions or none in our tests, it missed measured formation enthalpies by 0.05 eV per atom and volumes by 1.5% on average. Its competing phases and elements may have used any of our builds. Put on one zero, their energies agreed within 0.13 meV per atom in nine of ten, but about one magnetic run in fifty ended in another state."}, "notes": ["The hull is built from a list of measured and predicted phases of these elements, in the same method. Most of those were relaxed by a learned potential and then loosely by DFT, which in a few left the potential's cell as it was.", "In our tests the cohesive energies of 22 transition metals missed by 0.4 eV per atom on average, and a compound carries its elements' errors in proportion.", "The states at the Fermi level are averaged over about 0.1 eV.", "A label such as Zr1 counts that element's sites, in the structure's order.", "The formation energy is relative to ω-Zr (lower in r²SCAN than its usual form), bcc Mo and fcc Al.", "Our list of phases has no other structure of this formula, so none was compared."], "structure": {"cell": {"a": 3.493, "c": 12.553}, "sites": [["Zr", "2g", 0, 0, 0.1214], ["Zr", "2g", 0, 0, 0.377], ["Mo", "1c", 0.5, 0.5, 0], ["Al", "1d", 0.5, 0.5, 0.5], ["Al", "2h", 0.5, 0.5, 0.2477]], "relaxed_in": "r²SCAN", "before_relaxation": {"source": "a calculated one from the Alexandria database", "space_group": "P4/mmm", "cell": {"a": 3.498, "c": 12.578}, "sites": [["Zr", "2g", 0, 0, 0.1221], ["Zr", "2g", 0, 0, 0.3769], ["Mo", "1c", 0.5, 0.5, 0], ["Al", "1d", 0.5, 0.5, 0.5], ["Al", "2h", 0.5, 0.5, 0.2482]]}}, "values": {"formation_energy_eV_per_atom": -0.347, "energy_above_hull_meV_per_atom": 111, "cohesive_energy_eV_per_atom": 5.24, "band_gap_eV": 0.0, "states_at_fermi_level_per_eV_per_atom": 0.55, "unenhanced_sommerfeld_coefficient_mJ_per_K2_per_mol_of_atoms": 1.28, "density_g_per_cm3": 5.87, "volume_Å3_per_atom": 19.14, "magnetic_order": "none", "dimensions_of_bonding": 3, "is_polar": false, "nearest_neighbours_Å": {"Zr–Mo": 2.9, "Zr–Al": 2.91}, "neighbours": {"Zr1": "4 Mo at 2.90 Å, 4 Al at 2.93 Å and 6 Zr (1 at 3.05, 1 at 3.21 and 4 at 3.49 Å)", "Zr2": "8 Al (4 at 2.91 and 4 at 2.96 Å) and 6 Zr (1 at 3.09, 1 at 3.21 and 4 at 3.49 Å)", "Mo": "8 Zr at 2.90 Å and 2 Al at 3.11 Å", "Al1": "8 Zr at 2.91 Å and 2 Al at 3.17 Å", "Al2": "8 Zr (4 at 2.93 and 4 at 2.96 Å), 1 Mo at 3.11 Å and 1 Al at 3.17 Å"}, "shortest_distances_of_other_pairs_Å": {"Mo–Mo": 3.49}, "lowest_mixture_of_other_formulas": [{"formula": "Zr4Al3", "space_group": "P6/mmm", "share_of_atoms": 0.778, "formation_energy_eV_per_atom": -0.512, "structure_is_from": "the Materials Project"}, {"formula": "Zr2Mo3Al", "space_group": "P6_3/mmc", "share_of_atoms": 0.167, "formation_energy_eV_per_atom": -0.27, "structure_is_from": "our own calculations"}, {"formula": "Mo3Al", "space_group": "Pm-3n", "share_of_atoms": 0.056, "formation_energy_eV_per_atom": -0.257, "structure_is_from": "the Materials Project"}], "energy_above_that_mixture_meV_per_atom": 111}, "notes_on_the_results": {"notes": ["DFT reaches this structure both by itself and after a learned potential has taken the relaxation's first steps. No distortion of lower symmetry was looked for, except any that an order of spins or orbitals brings, so the crystal may be unstable against one.", "No lower state came from starting with parallel or opposed spins."]}, "run_times": {"relaxation_and_ground_state": ["The learned potential PET-MAD, first guess at the structure, which DFT may not use (8 atoms): 11 s on 4 vCPUs (AMD EPYC).", "r²SCAN single point, 13 runs: from 5 s (8 atoms, 196 k-points, light settings) to 26 s (16 atoms, 98 k-points, spin-polarised, light settings) on 4 vCPUs, summing to 2.9 min.", "r²SCAN single point (16 atoms, 128 k-points, spin-polarised, light settings): 8 s on 16 vCPUs (AMD EPYC).", "r²SCAN relaxation, 3 runs (8 atoms): from 11 s (128 k-points, 4 steps) to 25 s (256 k-points, 8 steps) on 4 vCPUs (Intel Xeon), summing to 51 s.", "r²SCAN single point with band energies (8 atoms, 288 k-points, bands at 156 k-points): 19 s on 4 vCPUs (Intel Xeon).", "Together these used 19 vCPU-minutes."]}}